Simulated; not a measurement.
{"formula": "FeIr4", "space_group": "I4/m", "property": "surface energy and work function", "of": {"face": "(1 1 0)", "termination": "half a plane of Fe, with Ir at 0.84 Å beneath it as cut"}, "method": {"name": "r²SCAN on a slab", "program": "dft", "known_error": "In our r²SCAN tests on four faces of Fe and Ni, work functions were 0.25 to 1.0 eV too low, and Fe's mean surface energy matched measurement; other magnets' are untested."}, "notes": ["The slab was started in the crystal's magnetic order, and no other was tried at the face.", "The surface stress is rough: in our test on one face of a metal, it went from 0.8 to 1.9 N/m with the mesh and the thickness.", "The moments are sizes, for each element's outermost atoms, however deep those lie. Each is within a sphere whose radius is about 0.4 of its atom's shortest bond, so a change in that bond at the face changes the value by that alone.", "The cut leaves half of one plane on each side, and a face that ends in a whole plane can have very different values.", "The cut breaks 36.9 Fe–Ir (2.67 to 2.71 Å) and 24.6 Ir–Ir (2.68 to 2.70 Å) bonds per nm², for the two new faces together.", "The slab is bare and stoichiometric. A learned potential (PET-OMat) chose its cut and starting positions, from which r²SCAN relaxed it. A reconstruction may have been missed, and no other thickness was tried.", "The values leave out spin–orbit coupling.", "The remaining notes are on the crystal's structure and ground state.", "r²SCAN puts the magnetic metals Cr, Fe and Co too low in energy beside many of their compounds, so one that has been made can seem unstable, most of all where that element is among its competing phases.", "r²SCAN can give a metal moments that are too large, or that the real one lacks, and can choose the wrong order."], "structure": {"cell": {"a": 6.015, "c": 3.831}, "sites": [["Fe", "2a", 0, 0, 0], ["Ir", "8h", 0.1999, 0.3973, 0]], "relaxed_in": "r²SCAN", "starting_structure": "a calculated one from the Alexandria database", "slab": {"atoms": 40, "thickness_A": 17.0, "surface_cell": {"a": 4.66, "b": 7.15, "gamma": 77.8}}}, "values": {"surface_energy_J_per_m2": 3.0, "work_function_eV": 4.5, "tensile_surface_stress_averaged_over_directions_N_per_m": 2.0, "outer_atoms_move_out_from_slab_middle_A": {"Fe": -0.23}, "moment_within_spheres_of_topmost_atoms_μB": {"Fe": 3.34}, "their_moment_within_spheres_in_the_crystal_μB": {"Fe": 3.19}}, "ground_state": {"method": "r²SCAN", "program": "dft", "energy_above_hull_meV_per_atom": 19, "magnetic_order": "antiferromagnetic"}, "notes_on_the_results": {"notes": ["Another cut of this face gives 3.01 J/m², as the mean of its two sides."]}, "run_times": {"this_property": ["The learned potential PET-OMat, first guess at the structure, which DFT may not use (10 atoms): 7 s on 4 vCPUs (Intel Xeon).", "The learned potential PET-OMat, screening and relaxations of candidate slabs, 3 runs (at most 96 atoms): from 25 s (1 face) to 86 s (15 faces) on 16 vCPUs (AMD EPYC), summing to 3.0 min.", "r²SCAN relaxation in a fixed cell, 5 runs (spin-polarised, cell with vacuum): from 53 s (20 atoms, 100 k-points, 6 steps) to 5.5 min (80 atoms, 16 k-points, 6 steps) on 16 vCPUs, summing to 13 min.", "r²SCAN single point, 10 runs (spin-polarised): from 28 s (10 atoms, 1,440 k-points) to 7.3 min (80 atoms, 36 k-points, cell with vacuum) on 16 vCPUs, summing to 23 min.", "Together these used 11 vCPU-hours.", "These runs were for 5 cuts of its faces together."]}}